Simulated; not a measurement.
{"formula": "Sc3PdPt2", "space_group": "P4/mmm", "property": "relaxed structure and formation energy", "method": {"name": "r²SCAN", "program": "our DFT code", "known_error": "On alloys and other crystals with few anions or none in our tests, it missed measured formation enthalpies by 0.05 eV per atom and volumes by 1.5% on average. Its competing phases and elements may have used any of our builds. Put on one zero, their energies agreed within 0.13 meV per atom in nine of ten, but about one magnetic run in fifty ended in another state."}, "notes": ["A learned potential took the relaxation's first steps, and DFT finished it. No distortion of lower symmetry was looked for, except any that an order of spins or orbitals brings, so the crystal may be unstable against one.", "The values with spin–orbit coupling rest on a further run, with no atom moved. All the others leave it out. In our tests on six compounds, our DFT code and VASP differed by 0.01 eV per atom on average in the coupling's effect on the formation energy.", "The hull is built from a list of measured and predicted phases of these elements, in the same method. Most of those were relaxed by a learned potential and then loosely by DFT, which in a few left the potential's cell as it was.", "In our tests the cohesive energies of 22 transition metals missed by 0.4 eV per atom on average, and a compound carries its elements' errors in proportion.", "The states at the Fermi level are averaged over about 0.1 eV.", "A label such as Sc1 counts that element's sites, in the structure's order.", "The formation energy is relative to hcp Sc (ferromagnetic in r²SCAN, unlike the real metal; the moments lower that metal by about 40 meV per Sc atom), fcc Pd (ferromagnetic in r²SCAN, unlike the real metal; the moments lower that metal by about 10 meV per Pd atom) and fcc Pt."], "caution": "Some of these results are doubtful; see the notes after them.", "structure": {"cell": {"a": 3.29, "c": 9.85}, "sites": [["Sc", "1a", 0, 0, 0], ["Sc", "2g", 0, 0, 0.3308], ["Pd", "1d", 0.5, 0.5, 0.5], ["Pt", "2h", 0.5, 0.5, 0.1666]], "relaxed_in": "r²SCAN", "before_relaxation": {"source": "a calculated one from the Alexandria database", "space_group": "P4/mmm", "cell": {"a": 3.275, "c": 10.06}, "sites": [["Sc", "1a", 0, 0, 0], ["Sc", "2g", 0, 0, 0.3314], ["Pd", "1d", 0.5, 0.5, 0.5], ["Pt", "2h", 0.5, 0.5, 0.1666]]}}, "values": {"formation_energy_eV_per_atom": -1.178, "energy_above_hull_meV_per_atom": 18, "cohesive_energy_eV_per_atom": 5.77, "band_gap_eV": 0.0, "states_at_fermi_level_per_eV_per_atom": 0.56, "unenhanced_sommerfeld_coefficient_mJ_per_K2_per_mol_of_atoms": 1.32, "density_g_per_cm3": 9.83, "volume_Å3_per_atom": 17.77, "magnetic_order": "none", "formation_energy_with_spin_orbit_eV_per_atom": -1.161, "band_gap_with_spin_orbit_eV": 0.0, "states_at_fermi_level_with_spin_orbit_per_eV_per_atom": 0.58, "dimensions_of_bonding": 3, "is_polar": false, "nearest_neighbours_Å": {"Sc–Pt": 2.83, "Sc–Pd": 2.86}, "neighbours": {"Sc1": "8 Pt at 2.85 Å and 6 Sc (2 at 3.26 and 4 at 3.29 Å)", "Sc2": "4 Pt at 2.83 Å, 4 Pd at 2.86 Å and 6 Sc (1 at 3.26, 4 at 3.29 and 1 at 3.33 Å)", "Pd": "8 Sc at 2.86 Å, 2 Pt at 3.28 Å and 4 Pd at 3.29 Å", "Pt": "8 Sc (4 at 2.83 and 4 at 2.85 Å), 5 Pt (1 at 3.28 and 4 at 3.29 Å) and 1 Pd at 3.28 Å"}, "lowest_mixture_of_other_formulas": [{"formula": "Sc2PdPt", "space_group": "Fm-3m", "share_of_atoms": 0.667, "formation_energy_eV_per_atom": -1.134, "structure_is_from": "the Materials Project"}, {"formula": "ScPt", "space_group": "Cmcm", "share_of_atoms": 0.333, "formation_energy_eV_per_atom": -1.32, "structure_is_from": "OQMD"}], "energy_above_that_mixture_meV_per_atom": 18}, "notes_on_the_results": {"notes": ["Another structure of this formula, one from Alexandria in space group P-3m1, lies 16 meV per atom below the crystal. That structure has a formation energy of −1.194 eV per atom and 17.7 Å³ per atom, and is listed with 6 atoms in its primitive cell. On its own mesh of k-points, that structure's gap is zero in r²SCAN.", "The ScPt in the mixture lies 15 meV per atom below a measured form, which is in space group Pm-3m (COD 1523662).", "No lower state came from starting with parallel or opposed spins."]}, "run_times": {"relaxation_and_ground_state": ["The learned potential PET-MAD, first guess at the structure, which DFT may not use (6 atoms): 19 s on 4 vCPUs (AMD EPYC).", "Our DFT code, r²SCAN single point, 12 runs: from 7 s (6 atoms, 288 k-points, light settings) to 22 s (12 atoms, 144 k-points, spin-polarised, light settings) on 4 vCPUs (AMD EPYC), summing to 2.5 min.", "Our DFT code, r²SCAN relaxation (6 atoms, 384 k-points, 5 steps): 13 s on 4 vCPUs (AMD EPYC).", "Our DFT code, r²SCAN relaxation (6 atoms, 864 k-points, 4 steps): 7 s on 16 vCPUs (AMD EPYC).", "Our DFT code, r²SCAN single point with band energies (6 atoms, 392 k-points, bands at 205 k-points): 15 s on 4 vCPUs (AMD EPYC).", "Our DFT code, r²SCAN single point with density of states (6 atoms, 243 k-points, 1,944-point k-mesh for the density of states): 11 s on 4 vCPUs (AMD EPYC).", "Our DFT code, r²SCAN+SOC single point with density of states (6 atoms, 243 k-points, 1,944-point k-mesh for the density of states): 16 s on 16 vCPUs (AMD EPYC).", "Together these used 20 vCPU-minutes."]}}